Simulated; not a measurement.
{"formula": "Nb4FeGe", "space_group": "P4/mcc", "property": "magnetic ground state among collinear orders", "method": {"name": "r²SCAN", "program": "dft", "known_error": "On metals of V to Ni other than oxides and halides in our tests, it told rightly whether a magnet has a net moment or is an antiferromagnet in 82 of 96, made strong magnets' net moments 14% too large on average, and gave moments to 13 of 22 that have no magnetic order. Its competing phases and elements may have used any of our builds. Put on one zero, their energies agreed within 0.13 meV per atom in nine of ten, but about one magnetic run in fifty ended in another state."}, "notes": ["The moments are spins alone, and a site's is that within a sphere whose radius is about 0.4 of its atom's shortest bond.", "r²SCAN puts the magnetic metals Cr, Fe and Co too low in energy beside many of their compounds, so one that has been made can seem unstable, most of all where that element is among its competing phases.", "Plain r²SCAN's moments in the antiferromagnetic metals that we tested were about right where the measured ones are large, but 1 to 2 μB too high where those are about 2 μB or less. Plain r²SCAN also gives moments, small or large, to many metals that have no magnetic order."], "caution": "Some of these results are doubtful; see the notes after them.", "structure": {"cell": {"a": 6.274, "c": 5.044}, "sites": [["Nb", "8m", 0.1486, 0.3326, 0], ["Fe", "2a", 0, 0, 0.25], ["Ge", "2c", 0.5, 0.5, 0.25]], "relaxed_in": "r²SCAN", "starting_structure": "a calculated one, made by putting other elements into a structure from the Materials Project or the Crystallography Open Database and relaxing it with the learned potential PET-OMat"}, "values": {"magnetic_order": "antiferromagnetic", "kind_of_order_is_decided_in_this_method": true, "net_moment_μB_per_formula_unit": 0.0, "site_moments_μB": {"Nb": [0.07, -0.07, 0.02, -0.02], "Fe": [1.72, -1.72]}, "list_of_orders": [{"order": "the ground state's order (spins opposed in none of the Fe–Fe pairs at 2.52 Å and half at 6.27 Å)", "energy_meV_per_magnetic_atom": -15.2}, {"order": "spins opposed in none of the Fe–Fe pairs at 2.52 Å and all at 6.27 Å", "energy_meV_per_magnetic_atom": -14.6}, {"order": "parallel spins", "energy_meV_per_magnetic_atom": 0}, {"order": "spins opposed in half of the Fe–Fe pairs at 2.52 Å and all at 6.27 Å", "energy_meV_per_magnetic_atom": 36}, {"order": "spins opposed in all of the Fe–Fe pairs at 2.52 Å and all at 6.27 Å (1.2 μB on Fe)", "energy_meV_per_magnetic_atom": 102}]}, "ground_state": {"method": "r²SCAN", "program": "dft", "energy_above_hull_meV_per_atom": 91}, "notes_on_the_results": {"notes": ["By their coarse meshes of k-points, the list's energies can be several meV off.", "Spins are parallel out to 5.04 Å, and opposed in half of the Fe–Fe pairs at 6.27 Å and in half at 6.76 Å. The spins form alternating (100) layers, 6.3 Å apart.", "This is the lowest state found from 22 collinear starts. The list's distances and energies, per Fe, are from rougher runs with fewer k-points, on one structure close to the final one. With the two compared states relaxed and with the full k-points, this state lies 13.5 meV per Fe below parallel spins. The list leaves out further states, from +50 up."]}}